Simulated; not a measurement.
{"formula": "CaNbRu", "space_group": "P4/nmm", "property": "Mössbauer parameters", "of": {"nucleus": "99Ru"}, "method": {"name": "r²SCAN", "program": "dft", "known_error": "In our tests its isomer shifts missed 11 measured ones by 0.06 mm/s on average, of a range of 1.9."}, "notes": ["The parameters are for atoms at rest. Velocities are for the γ ray of 89.4 keV. The coupling is eQVzz, for the excited level's tabulated quadrupole moment Q of +231 mb (Stone, IAEA, INDC(NDS)-0833, 2021).", "The hyperfine field rests on the calculated magnetic order, leaves out its orbital and dipolar parts, which can be as large, and isn't given as a value. In our tests on two oxides, with parallel spins, it was 0.9 and 2.9 times the measured one.", "The isomer shift is against Ru metal, from the density at the nucleus by a straight line that is fitted to the measured shifts of 11 sites. Four of those are complex ions, which we calculated in salts of our own choice. We haven't compared this nucleus's calculated couplings with measured ones.", "The gradients are those of the magnetic state, whose order, uneven filling of the orbitals or slight distortion can give a site a gradient or an asymmetry that the structure's symmetry forbids."], "caution": "The crystal's structure or ground state is in some doubt; see the notes after the results.", "values": {"sites": {"Ru": {"isomer_shift_mm_per_s": 0.37, "quadrupole_coupling_mm_per_s": -0.17, "Vzz_1e21_V_per_m2": -2.26, "asymmetry": 0, "Vzz_axis": "along c", "contact_hyperfine_field_T": null}}}, "structure": {"origin_choice": 2, "cell": {"a": 4.419, "c": 7.109}, "sites": [["Ca", "2c", 0.25, 0.25, 0.354], ["Nb", "2a", 0.75, 0.25, 0], ["Ru", "2c", 0.25, 0.25, 0.822]], "relaxed_in": "r²SCAN", "starting_structure": "a calculated one from the Alexandria database"}, "ground_state": {"method": "r²SCAN", "program": "dft", "energy_above_hull_meV_per_atom": 104, "magnetic_order": "ferromagnetic"}, "notes_on_the_results": {"notes": ["At Ru the calculation gives a contact hyperfine field of −2.1 T, counted as positive along the crystal's net spin moment.", "By Löwdin's projections, Ru's d orbitals hold 7.46 electrons, and dxy + dx²−y² − (dxz + dyz)/2 − dz² is −0.10, with z along the axis of Vzz. These counts move charge from anions to cations, so they compare only between sites with like neighbours, and to about 0.03 electron. A positive imbalance makes Vzz more positive, but uneven p orbitals, which aren't counted, often outweigh it.", "The remaining notes are on the crystal's structure and ground state.", "DFT often gives a metal weak moments that the real one lacks, so this one's may not be real."]}, "run_times": {"this_property": ["r²SCAN single point with electric field gradients, 2 runs (6 atoms, spin-polarised): 26 s (2,704 k-points) and 46 s (1,400 k-points) on 16 vCPUs.", "r²SCAN single point (6 atoms, 640 k-points, spin-polarised): 77 s on 4 vCPUs (Intel Xeon).", "Together these used 24 vCPU-minutes."]}}